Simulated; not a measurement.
{"formula": "Sr2ZnIn2", "space_group": "C2/m", "property": "plasma frequency and Fermi velocity", "method": {"name": "r²SCAN", "program": "The DFT code and BoltzTraP2 26.3.1", "known_error": "In our tests on 28 metals, its plasma frequencies missed the measured ones by 13% in the median and were mostly too high, most of all in the magnets Fe and FeSn, at 1.7 and 2.6 times the measured."}, "notes": ["BoltzTraP2 interpolated the bands from 1543 irreducible k-points. The sums over the Fermi surface are at 300 K, without spin–orbit coupling. The plasma frequency is Drude's, unscreened. All electrons are taken to have one mean free path λ, which isn't calculated. Correlations that make electrons heavier are left out."], "values": {"plasma_frequency_eV": 3.19, "rms_fermi_velocity_1e5_m_per_s": 4.17, "resistivity_times_mean_free_path_1e-16_ohm_m2": 21.9, "lowest_plasma_frequency_eV": 2.43, "highest_plasma_frequency_eV": 3.94, "resistivity_times_mean_free_path_along_best_axis_1e-16_ohm_m2": 14.6, "resistivity_times_mean_free_path_along_worst_axis_1e-16_ohm_m2": 33.6}, "structure": {"cell": {"a": 11.9, "b": 4.804, "c": 12.035, "beta": 118.06}, "sites": [["Sr", "4i", 0.0164, 0, 0.339], ["Sr", "4i", 0.1921, 0, 0.1094], ["Zn", "4i", 0.2767, 0, 0.6542], ["In", "4i", 0.3492, 0, 0.4371], ["In", "4i", 0.488, 0, 0.121]], "relaxed_in": "r²SCAN", "starting_structure": "a calculated one from the Alexandria database"}, "ground_state": {"method": "r²SCAN", "program": "dft", "energy_above_hull_meV_per_atom": 26, "magnetic_order": "none"}, "notes_on_the_results": {"notes": ["The plasma frequency is 3.94 eV along b, 3.03 at 8° from [101] and 2.43 at 8° from [10−1], with a root mean square of 3.19. On their own k-mesh, these sums have 0.68 states per eV and atom at the Fermi level.", "The resistivity times λ is 14.6 × 10⁻¹⁶ Ω m² along b, 25.6 at 12° from the normal to the ab plane and 33.6 at 12° from a, with a harmonic mean of 21.9."]}, "run_times": {"this_property": ["r²SCAN single point with band energies, 7 runs (10 atoms, 192 k-points): from 13 s (bands at 82 k-points) to 52 s (bands at 1,543 k-points) on 16 vCPUs (AMD EPYC), summing to 3.0 min.", "BoltzTraP2, band interpolation and Boltzmann transport, 4 runs (10 atoms, 6 bands): from 4 s (82 irreducible k-points) to 12 s (1,543 irreducible k-points) on 4 vCPUs (AMD EPYC), summing to 25 s.", "Together these used 50 vCPU-minutes."]}}